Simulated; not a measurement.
{"series": "Mn in place of Al at the interfaces of RuAl (CsCl type)", "what_changes": "the other material or the faces that meet", "about": "These values are gathered from the members' own records, and the series may have further members that aren't given here. A pair of members is compared in the methods that have both. The methods disagree on it if two put it in opposite orders, each by more than any stated margin, and it's otherwise too close to tell if one is within that margin. Signs are counted likewise. A percentage is null where the mean size is within the margin. Agreement between methods doesn't show that they're right.", "quantities": [{"quantity": "segregation energy, in eV: the guest's lowest form at the interface less its lowest in the bulk, so negative where it's bound", "methods_and_checks": ["r²SCAN relaxations, from a learned potential's search, with the other methods as single points on those structures, scaled to their own lattices. They're at 0 K, with one guest in a small periodic cell. A guest is kept to its named sort of site, in the bulk too, though it may prefer another. In our tests on 6 cases at interfaces, twice the area moved the lowest segregation energy by 0.04 eV on average (8% of the mean size, and at most 0.11 eV), and the change in the work of separation by 0.07 eV on average (8% of the mean size, and at most 0.18 eV). Harder searches on other potentials found a form over 0.05 eV lower, in the bulk or at the interface, in none of 20 random cases, and on the faces in 4 of 20. None of those tests had a compound wire or SiO2. Too few measurements could be compared to pass or fail our segregation energies at interfaces. Against the only one, a loosely measured enthalpy at Al's interface with Al₂O₃, r²SCAN bound the guest too weakly, by 57% of the measured size."], "members": [{"member": "coincidence interface of RuAl(110) with N-terminated TiN(111)", "r²SCAN": -0.15}, {"member": "coincidence interface of RuAl(110) with Si-terminated 3C-SiC(111)", "r²SCAN": -0.04, "PBEsol": -0.01, "RPBE": -0.02}, {"member": "coincidence interface of RuAl(110) with Ti-terminated TiN(111)", "r²SCAN": -0.05, "PBEsol": -0.02, "RPBE": -0.04}, {"member": "coincidence interface of RuAl(110) with Ti(0001)", "note": "Some forms at the interface were set aside, since their host stayed below the clean cell's energy without the guest. So that cell isn't its own lowest form. A form at the interface that relaxed about 0.1 eV lower isn't counted, since in it the host took a lower form of its own, whose gain isn't in that figure.", "r²SCAN": -0.02, "PBEsol": 0.02, "RPBE": -0.01}, {"member": "coincidence interface of RuAl(110) with Ta-terminated WC-type TaN(0001)", "r²SCAN": -0.08, "PBEsol": -0.06, "RPBE": -0.07}, {"member": "metastable form of the coincidence interface of RuAl(110) with O-terminated α-quartz SiO2(0001)", "r²SCAN": 0.08, "RPBE": 0.18}, {"member": "coincidence interface of RuAl(110) with O-terminated α-quartz SiO2(0001)", "r²SCAN": -0.25, "RPBE": 0.18}], "agreement": {"margin": 0.05, "RPBE against r²SCAN": {"on_each_member's_sign": {"agree": 2, "disagree": 1, "too_close_to_tell": 3}, "on_each_pair's_order": {"agree": 5, "disagree": 4, "too_close_to_tell": 6}, "mean_difference": 0.0967, "mean_absolute_difference_as_percent_of_the_mean_size": 111.5, "mean_absolute_difference_in_changes_between_members_as_percent_of_their_mean_size": 129.3}, "PBEsol against r²SCAN": {"on_each_member's_sign": {"agree": 1, "disagree": 0, "too_close_to_tell": 3}, "on_each_pair's_order": {"agree": 1, "disagree": 0, "too_close_to_tell": 5}, "mean_difference": 0.03, "mean_absolute_difference_as_percent_of_the_mean_size": null, "mean_absolute_difference_in_changes_between_members_as_percent_of_their_mean_size": null}}}, {"quantity": "change in the ideal work of separation, in eV for each guest, when the interface is parted into two free faces, with the guest on the face of the wire", "methods_and_checks": ["r²SCAN relaxations, from a learned potential's search, with the other methods as single points on those structures, scaled to their own lattices. They're at 0 K, with one guest in a small periodic cell. A guest is kept to its named sort of site, in the bulk too, though it may prefer another. In our tests on 6 cases at interfaces, twice the area moved the lowest segregation energy by 0.04 eV on average (8% of the mean size, and at most 0.11 eV), and the change in the work of separation by 0.07 eV on average (8% of the mean size, and at most 0.18 eV). Harder searches on other potentials found a form over 0.05 eV lower, in the bulk or at the interface, in none of 20 random cases, and on the faces in 4 of 20. None of those tests had a compound wire or SiO2. This sort missed its lab check, of the sign of a guest's effect on adhesion. With the guest in the lowest form that counted on either face, r²SCAN (in some cases r²SCAN+rVV10) had the right sign in 12 of 13 cases where it lowers a measured adhesion, and in 6 of 11 where it raises one (3 of 11 before we found values on oxides' faces unsound, and stopped counting them). With the guest kept on the wire's face those were 9 of 13 and 9 of 11. Most of the measurements are loose, and a bare face can be far more reactive than a real one."], "members": [{"member": "coincidence interface of RuAl(110) with N-terminated TiN(111)", "r²SCAN": 0.09}, {"member": "coincidence interface of RuAl(110) with Si-terminated 3C-SiC(111)", "r²SCAN": -0.03, "PBEsol": -0.06, "RPBE": -0.04}, {"member": "coincidence interface of RuAl(110) with Ti-terminated TiN(111)", "r²SCAN": -0.03, "PBEsol": -0.07, "RPBE": -0.05}, {"member": "coincidence interface of RuAl(110) with Ti(0001)", "r²SCAN": -0.09, "PBEsol": -0.12, "RPBE": -0.08}, {"member": "coincidence interface of RuAl(110) with Ta-terminated WC-type TaN(0001)", "note": "In r²SCAN, on the faces, the cell without the guest is magnetic, which may be an artefact. The clean RuAl parts more easily within itself, so this isn't where the joint would break, and its own atoms may also gain by staying on the other face.", "r²SCAN": -0.01, "PBEsol": -0.05, "RPBE": -0.03}, {"member": "metastable form of the coincidence interface of RuAl(110) with O-terminated α-quartz SiO2(0001)", "r²SCAN": -0.35, "RPBE": -0.21}, {"member": "coincidence interface of RuAl(110) with O-terminated α-quartz SiO2(0001)", "r²SCAN": -0.24, "RPBE": -0.37}], "agreement": {"margin": 0.05, "RPBE against r²SCAN": {"on_each_member's_sign": {"agree": 3, "disagree": 0, "too_close_to_tell": 3}, "on_each_pair's_order": {"agree": 8, "disagree": 1, "too_close_to_tell": 6}, "mean_difference": -0.005, "mean_absolute_difference_as_percent_of_the_mean_size": 44.0, "mean_absolute_difference_in_changes_between_members_as_percent_of_their_mean_size": 60.7}, "PBEsol against r²SCAN": {"on_each_member's_sign": {"agree": 1, "disagree": 0, "too_close_to_tell": 3}, "on_each_pair's_order": {"agree": 2, "disagree": 0, "too_close_to_tell": 4}, "mean_difference": -0.035, "mean_absolute_difference_as_percent_of_the_mean_size": null, "mean_absolute_difference_in_changes_between_members_as_percent_of_their_mean_size": null}}}]}